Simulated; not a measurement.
{"material": "amorphous SiO₂/largely crystalline HfO₂ with an oxide layer of 50% Dy and 50% Sn", "family": "dipole layers between amorphous silica and largely crystalline hafnia", "design": {"dopant": "Sn", "codopant": "Dy", "share": 50}, "added_cations_1e14_per_cm2": {"Dy": 3.63, "Sn": 3.63}, "method": "Learned potentials made this structure. NEP89 quenched the two films, and PET-MAD relaxed them, and then, with every mass set to 25 u, melted the middle of the stack at 5000 K, held it at 3200 K for 4.5 ps, cooled it to 1400 K in 9 ps and then to 100 K, and relaxed it. r²SCAN in our DFT code at 500 eV (PAW, Γ point, dipole correction) then relaxed it for up to 12 steps, towards 0.12 eV/Å. Atoms tagged 0 stayed where the potentials put them, and those tagged 2 moved as one body. The undoped stacks' and crystalline oxides' values were calculated beforehand in our DFT code, with the same PAW files. A threshold shift is the vacuum step of a blank, which is the same stack with a layer of HfO₂, less this stack's. The learned potential is poor for open 4f shells, so it melted Y in place of Dy, and only the DFT relaxation tells the two apart. There Dy is trivalent, with its 4f electrons held in the core, so their levels are left out of the gap.", "check_against_measurements": "This method missed its check: for six elements, differences between mean shifts were 0.32 V off, where 0.25 was allowed and predicting no change gives 0.44. That supports a large change's direction, and not its size. The other quantities are unchecked. Measured with Dy alone, in other stacks: about −0.25 V from a 1 nm cap, of which an unknown share reached the interface (Van Elshocht et al., Journal of Vacuum Science and Technology B 27, 209, 2009). No measured shift was compared for Sn.", "limits": "There is no silicon channel, gate metal or fixed charge, and the layer was put at the interface by hand. The potentials have no explicit long-range electrostatics. PET-MAD's energies favour large dipoles more than r²SCAN's do, so it probably exaggerates differences between layers. The slab's free faces can set its gap. The melt's height is fixed by an assumed volume for each oxide, which the added thickness mostly repeats.", "note": "This is one small glass. Its step scatters from glass to glass by 0.6 to 1.2 V, depending on the layer, so only the mean of many is a prediction. A state's shares are as our DFT code divides it among the atoms, and another division would give other shares.", "caution": "Some of these results are doubtful; see the notes after them.", "zero_of_the_shifts": "The blank only adds HfO₂ to HfO₂, which should shift nothing, yet its vacuum step lies 0.26 ± 0.05 V from that of the stack with no layer, for an unknown cause. So the zero of these shifts is unsure by about that much, and those from the blank were mostly more negative than the measured ones. This layer's mean shift is negative from the blank and positive from the stack with no layer, so the calculation doesn't show which way it moves a threshold.", "threshold_shift_of_all_cells_V": {"mean": -0.231, "standard_error": 0.069, "cells": 121, "mean_from_the_stack_with_no_layer": 0.03}, "r2SCAN": {"vacuum_step_hafnia_less_silica_eV": -1.775, "slab_gap_eV": 2.294, "highest_filled_state_shares": {"O": 0.95, "Si": 0.03, "Hf": 0.01, "Dy": 0.01, "Sn": 0.01}, "lowest_empty_state_shares": {"O": 0.53, "Si": 0.03, "Hf": 0.02, "Dy": 0.01, "Sn": 0.41}, "threshold_shift_V": 0.255, "largest_force_left_eV_per_angstrom": 0.74, "dopants": {"Dy": {"effective_coordination_number": 5.61, "oxygen_bond_angstrom": 2.279, "share_of_its_oxygens_on_Si": 0.4, "share_of_its_oxygens_on_Hf": 0.65}, "Sn": {"effective_coordination_number": 4.82, "oxygen_bond_angstrom": 2.027, "share_of_its_oxygens_on_Si": 0.59, "share_of_its_oxygens_on_Hf": 0.29}}, "Si_O_Si_bridges": 39, "oxygens_on_one_Si": 18, "O_O_bonds": 0}, "structure_from_the_learned_potentials": {"cell_angstrom": [10.5, 10.5, 29.0], "elements": "O Si O Si O O O Si O O Si Si O O Si Si O Si O Si O O O O O O Si O O Si Si O Si O O O O O O O O O Si O Si Si Si Si O O O O O O O O Si Si O O O O Si Si O O Si O O O O Si O O Hf O Hf O O O O O O O Hf Hf O Hf O O O O O O O O O O O Hf O Hf O O O Hf Hf O Hf O Hf O O O O Hf O O O O O Hf Hf Hf O Hf O Hf O O O O O Hf Hf O Hf Hf Hf O Hf O Hf O Dy Sn O O O Dy Dy Sn O O O O Sn O O O O O O Sn Dy O", "tags": "1001101011100111000101100011100111001000000110010111100010001011001111101211211111111112221221112222222121112221222121212221111122212112222111221111111111111111111111", "positions_angstrom": [[6.213, 1.51, 12.242], [8.084, 5.656, 6.528], [2.458, 1.23, 7.725], [10.342, 2.045, 12.841], [4.043, 6.257, 9.906], [4.621, 7.228, 5.434], [2.357, 3.046, 9.8], [8.967, 0.831, 7.113], [8.107, 7.339, 17.866], [6.104, 8.379, 10.752], [2.241, 1.849, 10.902], [7.81, 8.662, 6.73], [7.625, 8.585, 8.363], [8.507, 6.742, 10.67], [3.122, 6.774, 11.17], [6.706, 9.308, 9.568], [8.011, 5.58, 8.157], [2.859, 3.557, 5.696], [8.404, 7.239, 6.202], [5.346, 8.037, 12.213], [5.014, 1.647, 7.171], [8.085, 10.095, 12.979], [10.076, 3.507, 13.515], [6.356, 9.006, 6.098], [0.539, 3.223, 7.893], [4.599, 8.04, 7.897], [5.21, 2.275, 11.247], [9.239, 4.519, 10.318], [5.544, 6.516, 12.755], [5.016, 5.669, 5.848], [3.93, 6.607, 8.323], [7.567, 10.464, 10.322], [1.209, 7.396, 9.112], [2.872, 5.639, 12.333], [9.648, 1.973, 6.164], [4.716, 5.544, 7.426], [1.407, 0.69, 10.173], [10.43, 6.488, 8.881], [6.643, 5.344, 5.764], [5.637, 10.237, 8.687], [2.336, 6.854, 8.081], [2.965, 3.714, 7.307], [6.07, 1.26, 8.318], [4.983, 3.772, 11.815], [7.53, 7.908, 16.394], [10.417, 3.417, 6.374], [4.815, 8.59, 6.368], [0.045, 3.704, 17.196], [9.85, 0.458, 8.407], [9.888, 9.77, 10.895], [9.239, 1.621, 11.729], [1.318, 2.375, 12.132], [1.679, 7.166, 10.622], [3.967, 4.629, 5.101], [7.546, 1.38, 7.671], [0.984, 8.976, 8.973], [8.625, 0.097, 11.556], [3.644, 0.997, 6.583], [3.87, 9.921, 6.152], [9.304, 4.615, 6.144], [3.742, 1.477, 11.322], [1.226, 3.705, 5.392], [9.025, 5.858, 9.38], [9.026, 5.492, 11.67], [8.76, 9.914, 6.325], [3.258, 1.998, 5.336], [0.231, 10.248, 9.593], [6.274, 8.936, 16.519], [5.769, 2.183, 9.671], [10.499, 5.855, 12.235], [6.494, 4.059, 17.427], [2.073, 2.758, 8.259], [4.911, 0.045, 19.642], [3.444, 9.109, 22.078], [4.987, 8.989, 18.197], [8.937, 0.007, 20.084], [1.692, 7.995, 22.363], [1.906, 0.194, 19.334], [3.718, 5.209, 17.814], [2.833, 3.721, 14.067], [5.849, 4.043, 15.001], [8.37, 2.527, 20.286], [0.041, 5.22, 17.828], [10.234, 10.408, 17.936], [1.78, 9.493, 17.568], [3.744, 6.285, 19.556], [1.384, 0.473, 16.197], [10.443, 0.082, 23.466], [8.691, 4.18, 23.892], [5.19, 4.179, 23.899], [4.124, 2.224, 17.578], [8.694, 1.374, 23.841], [1.695, 9.434, 23.89], [5.128, 7.798, 20.283], [0.58, 5.896, 14.862], [10.35, 2.535, 18.286], [10.442, 9.11, 22.076], [8.691, 9.432, 23.892], [5.192, 6.622, 23.842], [3.444, 5.329, 23.468], [10.439, 1.332, 21.881], [3.444, 0.079, 23.468], [1.689, 6.623, 23.835], [6.951, 1.65, 18.187], [1.688, 1.375, 23.838], [10.351, 6.202, 19.632], [6.927, 6.849, 19.649], [3.657, 10.102, 17.245], [6.943, 0.08, 23.468], [3.445, 3.86, 22.077], [8.691, 2.744, 22.366], [8.768, 7.682, 20.322], [6.938, 3.86, 22.078], [3.444, 1.333, 21.886], [5.193, 9.43, 23.895], [9.069, 8.983, 18.704], [6.937, 6.583, 21.886], [7.981, 5.1, 12.789], [6.94, 9.111, 22.076], [0.331, 7.961, 18.837], [10.442, 6.582, 21.882], [8.691, 7.995, 22.366], [6.941, 5.328, 23.47], [0.154, 1.228, 19.684], [5.621, 5.22, 19.92], [5.965, 2.236, 16.492], [1.781, 5.906, 19.934], [6.948, 0.648, 19.908], [1.695, 4.181, 23.892], [3.444, 6.583, 21.884], [5.196, 1.373, 23.844], [3.154, 7.904, 18.459], [8.694, 6.621, 23.836], [3.545, 1.542, 19.473], [6.931, 3.72, 19.419], [10.443, 3.858, 22.077], [5.192, 7.992, 22.367], [1.694, 2.744, 22.364], [10.443, 5.329, 23.465], [1.499, 3.618, 16.484], [5.331, 5.558, 16.561], [5.553, 9.134, 13.372], [5.191, 2.742, 22.368], [6.941, 1.334, 21.884], [8.115, 4.565, 14.763], [6.364, 0.361, 13.831], [1.371, 8.059, 16.197], [7.442, 1.324, 15.318], [1.8, 2.5, 20.271], [9.632, 0.923, 15.957], [2.01, 5.95, 16.58], [0.133, 8.046, 14.52], [3.933, 5.945, 15.207], [5.337, 2.529, 20.24], [7.149, 6.482, 15.655], [6.986, 9.257, 19.079], [1.214, 4.735, 13.336], [8.873, 8.773, 15.949], [9.34, 3.327, 16.163], [3.757, 8.107, 11.801], [5.597, 6.953, 18.006], [4.872, 1.285, 15.017], [8.293, 5.236, 19.627], [4.525, 4.876, 13.432], [2.81, 1.946, 15.695], [10.495, 0.98, 14.011]]}, "structure_after_r2SCAN": {"cell_angstrom": [10.5, 10.5, 29.0], "elements": "O Si O Si O O O Si O O Si Si O O Si Si O Si O Si O O O O O O Si O O Si Si O Si O O O O O O O O O Si O Si Si Si Si O O O O O O O O Si Si O O O O Si Si O O Si O O O O Si O O Hf O Hf O O O O O O O Hf Hf O Hf O O O O O O O O O O O Hf O Hf O O O Hf Hf O Hf O Hf O O O O Hf O O O O O Hf Hf Hf O Hf O Hf O O O O O Hf Hf O Hf Hf Hf O Hf O Hf O Dy Sn O O O Dy Dy Sn O O O O Sn O O O O O O Sn Dy O", "tags": "1001101011100111000101100011100111001000000110010111100010001011001111101211211111111112221221112222222121112221222121212221111122212112222111221111111111111111111111", "positions_angstrom": [[6.332, 1.489, 12.201], [8.084, 5.656, 6.528], [2.458, 1.23, 7.725], [10.408, 1.998, 12.589], [4.036, 6.228, 9.896], [4.621, 7.228, 5.434], [2.482, 3.048, 9.768], [8.967, 0.831, 7.113], [8.616, 7.118, 17.368], [6.03, 8.298, 10.629], [2.379, 1.814, 10.806], [7.81, 8.662, 6.73], [7.625, 8.585, 8.363], [8.488, 6.827, 10.671], [3.103, 6.728, 11.132], [6.678, 9.274, 9.523], [8.011, 5.58, 8.157], [2.859, 3.557, 5.696], [8.404, 7.239, 6.202], [5.353, 7.946, 12.1], [5.014, 1.647, 7.171], [8.288, 9.994, 12.901], [10.129, 3.513, 13.156], [6.356, 9.006, 6.098], [0.539, 3.223, 7.893], [4.599, 8.04, 7.897], [5.321, 2.226, 11.196], [9.436, 4.687, 10.481], [5.564, 6.419, 12.588], [5.016, 5.669, 5.848], [3.93, 6.607, 8.323], [7.566, 10.377, 10.319], [1.207, 7.399, 9.096], [2.86, 5.535, 12.247], [9.648, 1.973, 6.164], [4.716, 5.544, 7.426], [1.46, 0.688, 10.148], [10.43, 6.488, 8.881], [6.643, 5.344, 5.764], [5.637, 10.237, 8.687], [2.336, 6.854, 8.081], [2.965, 3.714, 7.307], [6.07, 1.26, 8.318], [5.113, 3.743, 11.672], [7.847, 7.449, 15.936], [10.417, 3.417, 6.374], [4.815, 8.59, 6.368], [0.533, 3.51, 16.878], [9.85, 0.458, 8.407], [9.967, 9.715, 10.842], [9.272, 1.575, 11.535], [1.392, 2.433, 11.955], [1.643, 7.113, 10.622], [3.967, 4.629, 5.101], [7.546, 1.38, 7.671], [0.984, 8.976, 8.973], [8.701, 0.022, 11.446], [3.644, 0.997, 6.583], [3.87, 9.921, 6.152], [9.304, 4.615, 6.144], [3.846, 1.419, 11.292], [1.226, 3.705, 5.392], [9.029, 5.896, 9.4], [9.004, 5.676, 11.753], [8.76, 9.914, 6.325], [3.258, 1.998, 5.336], [0.27, 10.263, 9.546], [6.734, 8.62, 16.083], [5.84, 2.179, 9.646], [10.416, 6.162, 12.621], [6.964, 3.727, 17.122], [2.073, 2.758, 8.259], [5.326, -0.291, 19.193], [3.961, 8.802, 21.698], [5.392, 8.667, 17.762], [9.379, -0.293, 19.738], [2.208, 7.688, 21.984], [2.278, -0.083, 18.85], [4.144, 4.829, 17.637], [3.076, 3.457, 13.783], [5.901, 3.698, 14.815], [8.974, 2.254, 19.895], [0.471, 4.96, 17.584], [10.542, 10.101, 17.454], [2.141, 9.306, 17.054], [4.246, 6.002, 19.284], [1.756, 0.357, 15.842], [10.959, -0.225, 23.086], [9.208, 3.873, 23.512], [5.706, 3.872, 23.52], [4.473, 1.921, 17.337], [9.21, 1.067, 23.461], [2.211, 9.127, 23.51], [5.587, 7.521, 19.9], [1.03, 5.431, 14.816], [10.77, 2.194, 17.793], [10.958, 8.803, 21.697], [9.207, 9.125, 23.512], [5.708, 6.315, 23.463], [3.96, 5.022, 23.088], [10.956, 1.025, 21.502], [3.961, -0.228, 23.089], [2.206, 6.317, 23.455], [7.479, 1.281, 17.841], [2.204, 1.068, 23.459], [10.811, 5.974, 19.32], [7.4, 6.565, 19.278], [4.048, 9.742, 16.781], [7.459, -0.227, 23.089], [3.961, 3.553, 21.698], [9.207, 2.437, 21.986], [9.265, 7.389, 19.937], [7.455, 3.554, 21.699], [3.96, 1.026, 21.506], [5.709, 9.124, 23.516], [9.5, 8.706, 18.367], [7.453, 6.276, 21.507], [7.984, 5.099, 12.784], [7.456, 8.804, 21.696], [0.774, 7.661, 18.326], [10.958, 6.275, 21.502], [9.207, 7.688, 21.986], [7.457, 5.022, 23.09], [0.532, 0.984, 19.32], [6.129, 4.927, 19.572], [6.299, 1.934, 16.344], [2.262, 5.74, 19.546], [7.348, 0.29, 19.561], [2.211, 3.875, 23.512], [3.96, 6.276, 21.505], [5.712, 1.066, 23.465], [3.599, 7.502, 17.933], [9.21, 6.314, 23.456], [3.953, 1.224, 19.186], [7.471, 3.428, 19.123], [10.96, 3.551, 21.697], [5.708, 7.686, 21.987], [2.21, 2.437, 21.985], [10.96, 5.023, 23.085], [2.027, 3.456, 16.299], [5.641, 5.182, 16.34], [5.67, 9.038, 13.222], [5.708, 2.436, 21.989], [7.457, 1.028, 21.505], [8.176, 3.971, 14.532], [6.593, 0.201, 13.659], [1.572, 7.9, 15.577], [7.815, 1.459, 14.973], [2.218, 2.192, 19.882], [9.99, 0.954, 15.765], [2.449, 5.817, 16.589], [0.19, 7.156, 14.385], [4.182, 5.733, 15.08], [5.872, 2.17, 19.858], [7.395, 5.985, 15.384], [7.42, 8.92, 18.688], [1.435, 4.421, 13.143], [9.078, 8.094, 15.022], [9.846, 3.238, 15.804], [3.728, 8.033, 11.819], [6.072, 6.652, 17.657], [5.228, 0.946, 14.909], [8.771, 4.983, 19.243], [4.672, 4.762, 13.295], [3.211, 1.796, 15.386], [10.678, 0.977, 13.756]]}, "notes_on_the_results": {"known_limit": "Where our DFT code holds a lanthanide's 4f shell in the core, it uses pslibrary's PAW files with an added f projector. That projector was set by agreement with VASP, so a repeat in VASP isn't wholly independent. "}, "run_times": ["melt and quench of 2 cells with the learned potential PET-MAD, 64 runs (166 atoms): 2,540 to 7,335 s each on 4 vCPUs (AMD EPYC, Intel Xeon).", "r²SCAN relaxation in our DFT code, 127 runs (166 atoms): 110 to 2,167 s each on 16 vCPUs (AMD EPYC, Intel Xeon).", "HSE06 single point in our DFT code, 3 runs (166 atoms): 571 to 743 s each on 16 vCPUs (AMD EPYC)."]}